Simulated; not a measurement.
{"formula": "Ca2HfS4", "space_group": "Pbam", "property": "orbital make-up of the electronic states", "method": {"name": "r²SCAN, with Löwdin's projections of the states", "program": "our DFT code", "known_error": "In our tests on 61 crystals, our DFT code and VASP agreed within 0.05 eV on a centre and 1 point on a share nine times in ten, but another choice of orbitals often changes a share by 10 to 60% of itself, and typically moves a centre by 0.1 eV, or by 0.3 for an early metal's d and 0.7 for a metal's p."}, "notes": ["Our DFT code projects the states on free atoms' orbitals, made orthogonal by Löwdin's method, and our own script averages over energy, so counts and shares are approximate.", "A shell's centre is the mean energy of the middle 80% of its filled states, over all its element's atoms, and its marks are the means around their 10% and 90% points. Its count includes its share of the bonds, so a formally empty shell has one too.", "Energies are from the valence-band top, and states are counted down to −17 eV. A shell may have gaps between its marks, so its centre is a mean and needn't be a level. Weight in a distant band can pull a mark far out, and the centre too.", "The shares of the highest filled and the lowest empty state are means over any states that are degenerate with them. Those within 0.3 eV can differ, since a flatter band nearby can outweigh that state.", "The rest of the states lies in shells that aren't named, such as most elements' outer s, or in no orbital, as between the atoms. Most metals' empty p shells aren't projected on, so their neighbours' counts and shares take in part of that weight.", "The empty d shell of Ca is projected on for the shares, and not for the counts.", "The d shell of Ca is wide enough to take in part of the neighbours' states, so its weight in the filled states can be too high.", "These states are calculated without spin–orbit coupling, which would split Hf 5d.", "The remaining notes are on the crystal's structure and ground state.", "The gap in r²SCAN is typically 20 to 30% too narrow, by our tests."], "caution": "The crystal's structure or ground state is in some doubt; see the notes after the results.", "structure": {"cell": {"a": 6.993, "b": 11.729, "c": 3.864}, "sites": [["Ca", "4g", 0.0939, 0.3171, 0], ["Hf", "2b", 0, 0, 0.5], ["S", "4g", 0.2357, 0.0458, 0], ["S", "4h", 0.1208, 0.7979, 0.5]], "relaxed_in": "r²SCAN", "starting_structure": "a calculated one from the Alexandria database"}, "values": {"filled_shells": {"Hf 5d": {"electrons_per_atom": 2.5, "centre_eV": null, "lower_mark_eV": null, "upper_mark_eV": -1.7}, "S 3p": {"electrons_per_atom": 5.1, "centre_eV": -2.11, "lower_mark_eV": -3.6, "upper_mark_eV": -0.8}}, "shares_within_0.3_eV_of_the_valence_band_top_percent": {"S 3p": 94, "Ca 3d": 2, "Hf 5d": 1, "the rest": 2}, "shares_within_0.3_eV_of_the_conduction_band_bottom_percent": {"Hf 5d": 74, "S 3p": 8, "Ca 3d": 6, "the rest": 11}, "shares_of_the_highest_filled_state_percent": {"S 3p": 96, "Ca 3d": 2, "the rest": 2}, "shares_of_the_lowest_empty_state_percent": {"Hf 5d": 71, "Ca 3d": 13, "S 3p": 5, "the rest": 11}}, "ground_state": {"method": "r²SCAN", "program": "our DFT code", "energy_above_hull_meV_per_atom": 24, "magnetic_order": "none"}, "notes_on_the_results": {"notes": ["Part of Hf 5d lies far down, among the s bands, which pull its lower mark down to −11.5 eV, and can pull its centre too, which comes out at −3.68 eV, so neither is given as a value.", "The remaining notes are on the crystal's structure and ground state.", "Another structure of this formula, one built by analogy with a form of Sc₂HfS₄, in space group Cmmm, lies 20 meV per atom below the crystal."]}, "run_times": {"this_property": ["Our DFT code, r²SCAN single point with density of states, 2 runs (14 atoms, 84 k-points, 560-point k-mesh for the density of states): 22 to 24 s each on 16 vCPUs (AMD EPYC).", "Of these, the runs added for the analysis of the shells (methods run: r²SCAN) used 6.4 vCPU-minutes.", "Of these, the runs added for the analysis of the band edges (methods run: r²SCAN) used 5.9 vCPU-minutes.", "A calculation may also rest on runs that weren't added for it."]}}